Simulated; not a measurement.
{"formula": "V3Ga", "space_group": "Pm-3n", "property": "surface energy and work function", "of": {"face": "(1 0 0)", "terminations": ["V, with V2Ga at 1.20 Å beneath it as cut", "V2Ga, with V at 1.20 Å beneath it as cut"]}, "method": {"name": "r²SCAN on a slab", "program": "dft", "known_error": "In our r²SCAN tests on four faces of Fe and Ni, work functions were 0.25 to 1.0 eV too low, and Fe's mean surface energy matched measurement; other magnets' are untested."}, "notes": ["Those differ slightly, which adds to the error of any difference between the runs, and can by itself fail a check.", "The slab was started in the crystal's magnetic order, and no other was tried at the face.", "The surface stress is rough: in our test on one face of a metal, it went from 0.8 to 1.9 N/m with the mesh and the thickness.", "The moments are sizes, for each element's outermost atoms, however deep those lie. Each is within a sphere whose radius is about 0.4 of its atom's shortest bond, so a change in that bond at the face changes the value by that alone.", "The cut breaks 38.8 V–V (2.41 to 3.05 Å) and 25.9 V–Ga (2.67 to 2.72 Å) bonds per nm², for the two new faces together.", "The slab's two sides differ, so its energy and stress are their means, and any pair of numbers is in the order of the terminations.", "The slab is bare and stoichiometric. A learned potential (PET-OMat) chose its cut and starting positions, from which r²SCAN relaxed it, with its middle held. A reconstruction may have been missed, and no other thickness was tried.", "The remaining notes are on the crystal's structure and ground state.", "A real form can lie above another if it is made at high pressure or temperature. DFT can also misrank two forms, as r²SCAN puts rutile above anatase, and hcp Co above bcc.", "r²SCAN can give a metal moments that are too large, or that the real one lacks, and can choose the wrong order."], "caution": "The crystal's structure or ground state is in some doubt; see the notes after the results.", "structure": {"cell": {"a": 4.815}, "sites": [["V", "6c", 0.25, 0, 0.5], ["Ga", "2a", 0, 0, 0]], "relaxed_in": "r²SCAN", "starting_structure": "a calculated one from the Materials Project", "slab": {"atoms": 24, "thickness_A": 14.4, "surface_cell": {"a": 4.82, "b": 4.82, "gamma": 90.4}}}, "values": {"mean_surface_energy_J_per_m2": 2.3, "work_function_eV": [3.67, 4.45], "mean_tensile_surface_stress_averaged_over_directions_N_per_m": 1.9, "outer_atoms_move_out_from_slab_middle_A": [{"V": -0.01}, {"V": -0.19, "Ga": 0.07}], "moment_within_spheres_of_topmost_atoms_μB": [{"V": 1.99}, {"V": 1.45}], "their_moment_within_spheres_in_the_crystal_μB": [{"V": 1.19}, {"V": 1.19}]}, "ground_state": {"method": "r²SCAN", "program": "dft", "energy_above_hull_meV_per_atom": 29, "magnetic_order": "antiferromagnetic"}, "notes_on_the_results": {"notes": ["Another cut of this face gives 2.31 J/m².", "The remaining notes are on the crystal's structure and ground state.", "The crystal lies 29 meV per atom above another structure of this formula, one from our own calculations in space group Fm-3m.", "In its magnetic order, a distortion strains the crystal by up to 0.8% and shifts atoms by up to 0.05 Å, which is averaged out in the structure that is given."]}, "run_times": {"this_property": ["The learned potential PET-OMat, first guess at the structure, which DFT may not use (8 atoms): 8 s on 4 vCPUs (Intel Xeon).", "The learned potential PET-OMat, screening and relaxations of candidate slabs, 3 runs (at most 96 atoms): from 49 s (1 face) to 2.5 min (8 faces) on 16 vCPUs, summing to 5.1 min.", "r²SCAN relaxation in a fixed cell, 4 runs (spin-polarised, cell with vacuum): from 2.1 min (24 atoms, 48 k-points, 6 steps) to 16 min (64 atoms, 24 k-points, 9 steps) on 16 vCPUs (AMD EPYC), summing to 34 min.", "r²SCAN single point, 12 runs (spin-polarised): from 66 s (8 atoms, 2,016 k-points) to 7.5 min (48 atoms, 48 k-points, cell with vacuum) on 16 vCPUs (AMD EPYC), summing to 45 min.", "r²SCAN single point (64 atoms, 40 k-points, spin-polarised, cell with vacuum): 5.7 min on 32 vCPUs (AMD EPYC).", "r²SCAN relaxation in a fixed cell, 3 runs (spin-polarised, cell with vacuum): from 32 min (24 atoms, 48 k-points, 9 steps) to 4.1 h (64 atoms, 24 k-points, 7 steps) on 16 vCPUs (AMD EPYC), summing to 7.6 h.", "Together these used 147 vCPU-hours.", "These runs were for 7 cuts of its faces together."]}}